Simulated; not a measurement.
{"formula": "C10H8CdClN3O2", "space_group": "P-1", "property": "band gap", "method": {"name": "HSE06, without phonons or spin–orbit coupling, but for the values that name the coupling", "program": "dft", "known_error": "In our tests on 150 semiconductors to which it gave 1 to 4 eV, HSE06 missed the measured gap by 0.3 eV on average, and was up to about 1 eV too narrow in ionic ones."}, "notes": ["HSE06's band edges were sought on its k-mesh, at points where the ground state's bands lie at or near their edges, and where its own levels pointed to a narrower gap. So a place that symmetry doesn't fix is usually taken from those bands, and is only rough.", "Coordinates of k are in the reciprocal axes of the conventional cell."], "values": {"band_gap_eV": 3.8, "gap_type": "indirect", "valence_top_at": "Γ", "conduction_bottom_at": "zone-boundary point k = (0, 0.5, −0.5)", "least_direct_gap_eV": 3.98, "least_direct_gap_at": "near k = (0.02, 0.18, 0.11)", "band_gap_with_spin_orbit_eV": 3.8}, "structure": {"cell": {"a": 7.847, "b": 8.47, "c": 9.023, "alpha": 88.19, "beta": 75.82, "gamma": 70.32}, "sites": [["Cd", "2i", 0.0569, 0.303, 0.3754], ["C", "2i", 0.0629, 0.2761, 0.0224], ["C", "2i", 0.0916, 0.7772, 0.8968], ["C", "2i", 0.1116, 0.2773, 0.8635], ["C", "2i", 0.2139, 0.8344, 0.9524], ["C", "2i", 0.2431, 0.0111, 0.4802], ["C", "2i", 0.2633, 0.3249, 0.7933], ["C", "2i", 0.3024, 0.3692, 0.0404], ["C", "2i", 0.3309, 0.8672, 0.8231], ["C", "2i", 0.3527, 0.849, 0.5417], ["C", "2i", 0.362, 0.3708, 0.8827], ["O", "2i", 0.0968, 0.111, 0.5654], ["O", "2i", 0.3108, 0.0371, 0.344], ["N", "2i", 0.1328, 0.7751, 0.7437], ["N", "2i", 0.1569, 0.323, 0.1091], ["N", "2i", 0.2783, 0.829, 0.701], ["H", "2i", 0.0346, 0.2395, 0.7953], ["H", "2i", 0.2162, 0.8519, 0.0698], ["H", "2i", 0.3017, 0.3289, 0.6699], ["H", "2i", 0.3568, 0.7424, 0.4741], ["H", "2i", 0.3715, 0.4067, 0.1164], ["H", "2i", 0.4458, 0.9143, 0.8064], ["H", "2i", 0.4816, 0.4081, 0.831], ["H", "2i", 0.4956, 0.8457, 0.5284], ["Cl", "2i", 0.2373, 0.4932, 0.424]], "relaxed_in": "r²SCAN+rVV10", "starting_structure": "a measured one from the Crystallography Open Database"}, "ground_state": {"method": "r²SCAN+rVV10", "program": "dft", "energy_above_hull_meV_per_atom": 212, "band_gap_eV": 3.02, "magnetic_order": "none"}, "notes_on_the_results": {"notes": ["Spin–orbit coupling doesn't change the gap in r²SCAN on this structure, and so is taken not to change HSE06's."]}, "run_times": {"this_property": ["HSE06 single point with band energies (50 atoms, 12 k-points, bands at 8 k-points): 56 s on 16 vCPUs (AMD EPYC).", "r²SCAN single point, 2 runs (50 atoms): 8 s (18 k-points) and 23 s (80 k-points) on 16 vCPUs (AMD EPYC).", "r²SCAN single point with band energies, 3 runs (50 atoms, 18 k-points): from 13 s (bands at 30 k-points) to 40 s (bands at 106 k-points) on 16 vCPUs (AMD EPYC), summing to 71 s.", "r²SCAN+SOC single point with band energies (50 atoms, 18 k-points, with a search for the band edges over many further k-points): 38 s on 16 vCPUs (AMD EPYC).", "Together these used 52 vCPU-minutes.", "Of these, the runs added for a study of the band edges with spin–orbit coupling (methods run: r²SCAN, r²SCAN+SOC) used 37 vCPU-minutes.", "A calculation may also rest on runs that weren't added for it."]}}